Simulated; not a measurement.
{"formula": "FePd3", "space_group": "Pm-3m", "property": "relaxed structure and ground state", "method": {"name": "BLYP", "program": "dft", "in_general": "The crystal is relaxed with density functional theory in a plane-wave PAW code, using BLYP, a GGA functional, with spin. DFT starts from a learned potential's guess (PET-MAD or PET-OMat) where that lies near the starting structure, and from the starting structure too where the guess goes far. A few collinear magnetic orders are tried wherever a moment survives, and the relaxation keeps the starting symmetry unless such an order lowers it. All this is at 0 K, for perfectly ordered crystals, without zero-point energy, spin–orbit coupling, a Hubbard U or long-range dispersion forces."}, "structure": {"cell": {"a": 3.965}, "sites": [["Fe", "1a", 0, 0, 0], ["Pd", "3c", 0, 0.5, 0.5]], "relaxed_in": "BLYP", "starting_structure": "a calculated one from the Materials Project", "before_relaxation": {"space_group": "Pm-3m", "cell": {"a": 3.865}, "sites": [["Fe", "1a", 0, 0, 0], ["Pd", "3c", 0, 0.5, 0.5]]}}, "values": {"volume_Å3_per_atom": 15.58, "density_g_per_cm3": 10.0, "formation_energy_eV_per_atom": -0.097, "band_gap_eV": 0.0, "magnetic_order": "ferromagnetic", "net_spin_moment_μB_per_formula_unit": 4.26, "largest_atomic_spin_moment_μB": 3.33}, "notes_on_the_results": {"notes": ["Relaxed FePd₃: space group Pm-3m, 4 atoms in the primitive cell, 15.58 Å³ per atom, 10.00 g/cm³", "Neighbours: Fe has 12 Pd at 2.80 Å [cuboctahedron]. Pd has 4 Fe at 2.80 Å and 8 Pd at 2.80 Å [cuboctahedron]. The shortest Fe–Fe distance is 3.96 Å.", "Formation energy: −0.097 eV per atom, from ferromagnetic bcc Fe (space group Im-3m) and fcc Pd (space group Fm-3m, ferromagnetic in BLYP, unlike the real metal).", "Magnetism: ferromagnetic, with a net moment of 4.26 μB per formula unit (μ₀M = 0.796 T). The moments within atomic spheres, whose radii are about 0.4 of each atom's shortest bond and so grow with it, are Fe 3.33, Pd 0.34 μB.", "This is the lowest state found from seven collinear starts. On the structure relaxed from parallel spins, rougher runs with fewer k-points give the states these energies in meV per Fe, by the share of Fe–Fe pairs that are opposed: parallel, 0; 1/3 at 3.96 Å, +52; 1/6 at 3.96 Å, +62; 2/3 at 3.96 Å, +66; all at 3.96 Å, +137. With each relaxed and with the full k-points, the best other state lies 53 meV per Fe higher. The list leaves out the state without moments, which lies at +1465.", "Band gap (BLYP): none, so it is a metal. The density of states at the Fermi level, averaged over about 0.1 eV, is 0.75 per eV per atom. Its spin polarisation is 56%, in favour of the minority spin."]}, "run_times": {"this_calculation": ["BLYP single point, 11 runs: from 5 s (4 atoms, 256 k-points, spin-polarised) to 37 s (16 atoms, 256 k-points, spin-polarised, light settings) on 4 vCPUs, summing to 1.9 min.", "BLYP relaxation, 2 runs (4 atoms, spin-polarised): 7 s (686 k-points, 5 steps) and 20 s (3,456 k-points, 4 steps) on 4 vCPUs.", "BLYP relaxation (8 atoms, 810 k-points, spin-polarised, 4 steps): 13 s on 16 vCPUs (AMD EPYC).", "BLYP single point (4 atoms, 500 k-points, spin-polarised, light settings): 3 s on 4 vCPUs (AMD EPYC).", "BLYP single point with band energies (4 atoms, 3,456 k-points, bands at 140 k-points, spin-polarised): 11 s on 4 vCPUs (AMD EPYC).", "Together these used 14 vCPU-minutes."]}}